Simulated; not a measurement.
{"formula": "NiPd6Sn", "space_group": "P4/mmm", "property": "magnetic ground state among collinear orders", "method": {"name": "r²SCAN", "program": "dft", "known_error": "On metals of V to Ni other than oxides and halides in our tests, it told rightly whether a magnet has a net moment or is an antiferromagnet in 82 of 96, made strong magnets' net moments 14% too large on average, and gave moments to 13 of 22 that have no magnetic order. Its competing phases and elements may have used any of our builds. Put on one zero, their energies agreed within 0.13 meV per atom in nine of ten, but about one magnetic run in fifty ended in another state."}, "notes": ["The moments are spins alone, and a site's is that within a sphere whose radius is about 0.4 of its atom's shortest bond.", "The values with spin–orbit coupling rest on a further run, with no atom moved and the spins started along c. All the others leave it out.", "Plain r²SCAN's moments in the antiferromagnetic metals that we tested were about right where the measured ones are large, but 1 to 2 μB too high where those are about 2 μB or less. Plain r²SCAN also gives moments, small or large, to many metals that have no magnetic order."], "caution": "Some of these results are doubtful; see the notes after them.", "values": {"magnetic_order": "antiferromagnetic", "kind_of_order_is_decided_in_this_method": true, "net_moment_μB_per_formula_unit": 0.0, "site_moments_μB": {"Ni": [1.23, -1.23]}, "with_spin_orbit": {"sizes_of_spin_moments_μB": {"Ni": 1.02}}, "without_it_on_the_same_k_points": {"sizes_of_spin_moments_μB": {"Ni": 1.02}}, "list_of_orders_from_another_structure_or_filling": [{"order": "the ground state's order (spins opposed in half of the Ni–Ni pairs at 3.95 Å and none at 7.71 Å)", "energy_meV_per_magnetic_atom": -31}, {"order": "spins opposed in all of the Ni–Ni pairs at 3.95 Å and all at 7.71 Å", "energy_meV_per_magnetic_atom": -26}, {"order": "spins opposed in none of the Ni–Ni pairs at 3.95 Å and all at 7.71 Å", "energy_meV_per_magnetic_atom": -18.0}, {"order": "spins opposed in half of the Ni–Ni pairs at 3.95 Å and all at 7.71 Å", "energy_meV_per_magnetic_atom": -13.6}, {"order": "parallel spins", "energy_meV_per_magnetic_atom": 0}]}, "structure": {"cell": {"a": 3.971, "c": 7.659}, "sites": [["Ni", "1a", 0, 0, 0], ["Pd", "1c", 0.5, 0.5, 0], ["Pd", "1d", 0.5, 0.5, 0.5], ["Pd", "4i", 0, 0.5, 0.2402], ["Sn", "1b", 0, 0, 0.5]], "relaxed_in": "r²SCAN", "starting_structure": "a calculated one from the Alexandria database"}, "ground_state": {"method": "r²SCAN", "program": "dft", "energy_above_hull_meV_per_atom": 64}, "notes_on_the_results": {"notes": ["By their coarse meshes of k-points, the list's energies can be several meV off.", "Spins are opposed in half of the Ni–Ni pairs at 3.97 Å and in all at 5.62 Å. The spins form alternating (100) layers, 4.0 Å apart.", "This is the lowest state found from seven collinear starts. The list's distances and energies, per Ni, are from rougher runs with fewer k-points, on the structure to which parallel spins first relaxed. With the two compared states relaxed and with the full k-points, this state lies 6.5 meV per Ni below parallel spins. The list leaves out further states, from −7.9 up.", "Parallel spins gain 36 meV per Ni by a distortion that changes the crystal's symmetry, to which an opposed order led, and the comparison allows for that.", "In its magnetic order, a distortion strains the crystal by up to 0.5% and shifts atoms by up to 0.02 Å, which is averaged out in the structure that is given.", "The list is from before parallel spins gained 36 meV per Ni, so its differences hold much of that gain, and aren't couplings of the spins."]}}